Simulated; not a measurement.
{"formula": "Rb3Pd2F7", "space_group": "I4/mmm", "property": "relaxed structure and formation energy", "method": {"name": "r²SCAN", "program": "dft", "known_error": "On oxides and halides in our tests, it missed measured formation enthalpies by 0.07 eV per atom and volumes by 1% on average. Its competing phases and elements may have used any of our builds. Put on one zero, their energies agreed within 0.13 meV per atom in nine of ten, but about one magnetic run in fifty ended in another state."}, "notes": ["A learned potential took the relaxation's first steps, and DFT finished it. No distortion of lower symmetry was looked for, except any that an order of spins or orbitals brings, so the crystal may be unstable against one.", "The hull is built from a list of measured and predicted phases of these elements, in the same method. Most of those were relaxed by a learned potential and then loosely by DFT, which in a few left the potential's cell as it was.", "In our tests the cohesive energies of 22 transition metals missed by 0.4 eV per atom on average, and a compound carries its elements' errors in proportion.", "A label such as Rb1 counts that element's sites, in the structure's order.", "The formation energy is relative to bcc Rb, fcc Pd (ferromagnetic in r²SCAN, unlike the real metal; the moments lower that metal by about 10 meV per Pd atom) and F₂ molecules.", "Our list of phases has no other structure of this formula, so none was compared.", "Its gap is called direct or indirect in the zone of the magnetic cell, which is twice as large as the crystal's primitive cell and folds its bands.", "r²SCAN can choose the wrong magnetic order, or give one to a crystal that really has none."], "caution": "Some of these results are doubtful; see the notes after them.", "values": {"formation_energy_eV_per_atom": -2.272, "energy_above_hull_meV_per_atom": 7, "cohesive_energy_eV_per_atom": 3.66, "band_gap_eV": 2.05, "gap_is_direct": false, "least_direct_gap_eV": 2.17, "density_g_per_cm3": 4.83, "volume_Å3_per_atom": 17.26, "magnetic_order": "antiferromagnetic", "kind_of_order_is_decided_in_this_method": true, "net_moment_μB_per_formula_unit": 0.0, "dimensions_of_bonding": 3, "is_polar": false, "nearest_neighbours_Å": {"Pd–F": 2.15, "Rb–F": 2.76}, "neighbours": {"Rb1": "12 F (8 at 3.03 and 4 at 3.04 Å) [RbF₁₂ cuboctahedron]", "Rb2": "9 F (1 at 2.76, 4 at 2.92 and 4 at 3.05 Å)", "Pd": "6 F (5 at 2.15 and 1 at 2.16 Å) [PdF₆ octahedron]", "F1": "2 Pd at 2.16 Å (180° apart) and 4 Rb at 3.04 Å", "F2": "1 Pd at 2.15 Å and 5 Rb (1 at 2.76 and 4 at 3.05 Å)", "F3": "2 Pd at 2.15 Å (178° apart) and 4 Rb (2 at 2.92 and 2 at 3.03 Å)"}, "shortest_distances_of_other_pairs_Å": {"Rb–Pd": 3.61}, "lowest_mixture_of_other_formulas": [{"formula": "Rb2PdF4", "space_group": "P4/mmm", "share_of_atoms": 0.583, "formation_energy_eV_per_atom": -2.378, "structure_is_from": "OQMD"}, {"formula": "RbPdF3", "space_group": "Pm-3m", "share_of_atoms": 0.417, "formation_energy_eV_per_atom": -2.143, "structure_is_from": "the Materials Project"}], "energy_above_that_mixture_meV_per_atom": 7}, "structure": {"cell": {"a": 4.303, "c": 22.366}, "sites": [["Rb", "2a", 0, 0, 0], ["Rb", "4e", 0, 0, 0.1837], ["Pd", "4e", 0, 0, 0.4035], ["F", "2b", 0, 0, 0.5], ["F", "4e", 0, 0, 0.3072], ["F", "8g", 0, 0.5, 0.0951]], "relaxed_in": "r²SCAN", "before_relaxation": {"source": "a calculated one from the Alexandria database", "space_group": "I4/mmm", "cell": {"a": 4.371, "c": 22.483}, "sites": [["Rb", "2a", 0, 0, 0], ["Rb", "4e", 0, 0, 0.1833], ["Pd", "4e", 0, 0, 0.4044], ["F", "2b", 0, 0, 0.5], ["F", "4e", 0, 0, 0.308], ["F", "8g", 0, 0.5, 0.0948]]}}, "notes_on_the_results": {"notes": ["Through its 6 F, Pd shares corners with 5 Pd (Pd–F–Pd 178 to 180°). That count leaves out Rb.", "Without a U, the gap in r²SCAN of a compound with moments on an open d shell can be several times too narrow."]}, "run_times": {"relaxation_and_ground_state": ["The learned potential PET-MAD, first guess at the structure, which DFT may not use (12 atoms): 8 s on 4 vCPUs (AMD EPYC).", "r²SCAN single point, 6 runs (12 atoms): from 5 s (49 k-points, spin-polarised) to 11 s (200 k-points, spin-polarised) on 4 vCPUs (AMD EPYC), summing to 46 s.", "r²SCAN single point, 8 runs (spin-polarised): from 5 s (24 atoms, 64 k-points, light settings) to 12 s (12 atoms, 512 k-points) on 16 vCPUs (AMD EPYC), summing to 57 s.", "r²SCAN relaxation, 3 runs (spin-polarised): from 6 s (12 atoms, 243 k-points, 5 steps) to 7 s (24 atoms, 24 k-points, 6 steps) on 16 vCPUs (AMD EPYC), summing to 20 s.", "r²SCAN single point with band energies, 3 runs (24 atoms, 100 k-points, spin-polarised): from 11 s (bands at 9 k-points) to 19 s (bands at 76 k-points) on 16 vCPUs (AMD EPYC), summing to 46 s.", "Together these used 36 vCPU-minutes."]}}